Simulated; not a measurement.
{"formula": "Cu6MoO8", "space_group": "Pm-3", "property": "magnetic ground state among collinear orders", "method": {"name": "r²SCAN+U (U = 2.7 eV on Mo)", "program": "dft", "known_error": "On oxides and halides with a U in our tests, it told rightly whether a magnet has a net moment or is an antiferromagnet in 158 of 184, missed measured ordered moments by 0.3 μB on average, and gave an order to 10 of 11 that really have none. Its competing phases and elements may have used any of our builds. Put on one zero, their energies agreed within 0.13 meV per atom in nine of ten, but about one magnetic run in fifty ended in another state."}, "notes": ["The moments are spins alone, and a site's is that within a sphere whose radius is about 0.4 of its atom's shortest bond. That holds only a third to three quarters of a 4d or 5d ion's spin.", "r²SCAN binds monovalent Cu in oxides too weakly against divalent Cu and the metal, by about 0.1 eV for each Cu atom in our test against measurement. So it makes Cu₂O unstable against CuO and Cu, though the real one is stable.", "The gap in r²SCAN+U may be too narrow, but a U on Mo or W can also open a gap in a crystal that is really a metal."], "caution": "Some of these results are doubtful; see the notes after them.", "values": {"magnetic_order": "antiferromagnetic", "kind_of_order_is_decided_in_this_method": false, "net_moment_μB_per_formula_unit": 0.0, "site_moments_μB": {"Cu": [0.54, -0.54], "Mo": [1.29, -1.29], "O": [0.19, -0.19, 0.07, -0.07]}, "list_of_orders": [{"order": "the ground state's order (spins opposed in all of the Cu–Cu pairs at 2.65 Å, none at 2.78 Å and half of the Cu–Mo pairs at 3.05 Å)", "energy_meV_per_magnetic_atom": -53}, {"order": "spins opposed in 2/3 of the Cu–Cu pairs at 2.65 Å, 2/3 at 2.78 Å and half of the Cu–Mo pairs at 3.05 Å", "energy_meV_per_magnetic_atom": -50}, {"order": "spins opposed in none of the Cu–Cu pairs at 2.65 Å, all at 2.78 Å and half of the Cu–Mo pairs at 3.05 Å", "energy_meV_per_magnetic_atom": -48}, {"order": "parallel spins (0.4 μB on Cu)", "energy_meV_per_magnetic_atom": 0}, {"order": "Cu opposed to Mo (spins opposed in none of the Cu–Cu pairs at 2.65 Å, none at 2.78 Å and all of the Cu–Mo pairs at 3.05 Å) (0.3 μB on Cu)", "energy_meV_per_magnetic_atom": 6.5}]}, "structure": {"cell": {"a": 5.437}, "sites": [["Cu", "6f", 0.2568, 0, 0.5], ["Mo", "1a", 0, 0, 0], ["O", "8i", 0.231, 0.231, 0.231]], "relaxed_in": "r²SCAN+U (U = 2.7 eV on Mo)", "starting_structure": "a calculated one from the Alexandria database"}, "ground_state": {"method": "r²SCAN+U", "program": "dft", "energy_above_hull_meV_per_atom": 80}, "notes_on_the_results": {"notes": ["By their coarse meshes of k-points, the list's energies can be several meV off.", "The magnetic order is undecided, since the states that were compared may fill their orbitals differently. The values are for the one that ends lowest. Spins are opposed in all of the Cu–Cu pairs at 2.64 Å and in none at 2.79 Å.", "This is the lowest state found from 25 collinear starts. The list's distances and energies, per Cu or Mo atom, are from rougher runs with fewer k-points, on the structure relaxed from parallel spins. With the two compared states relaxed and with the full k-points, this state lies 57 meV per Cu or Mo atom below parallel spins. The list leaves out further states, from −28 up. In the list, the states at 0 and +6.5 are metals.", "The starting structure's symmetry leaves electrons in a partly filled degenerate level, which this order's lower symmetry splits. Parallel spins weren't found with it split alike, so the difference between the two isn't a coupling of spins alone.", "In its magnetic order, a distortion strains the crystal by up to 2.9% and shifts atoms by up to 0.08 Å, which is averaged out in the structure that is given. Before that averaging, Mo has 8 O (2 at 2.16 and 6 at 2.18 Å).", "The electrons with a U may settle in several states, and this is the lowest that a search found in this cell."]}}